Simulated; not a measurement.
{"formula": "CaEuFeSbO6", "space_group": "Pm", "property": "band gap", "method": {"name": "HSE06, without phonons or spin–orbit coupling", "program": "dft", "known_error": "In our tests HSE06 left no gap in two magnets that are measured to have one of about 1 eV or more."}, "notes": ["The calculation keeps the crystal's symmetry, so it could miss a gap that needs orbitals or charges to order, or atoms to pair.", "The remaining notes are on the crystal's structure and ground state.", "r²SCAN puts Eu's filled 4f levels too high, which narrows the gap of a compound of divalent Eu or closes it, and its volume can be 5% too small. It also binds trivalent Eu too weakly, by about 0.6 eV for each Eu atom beyond its usual error, in our test against measurement.", "r²SCAN+U can choose the wrong magnetic order, or give one to a crystal that really has none.", "With a U, an order of the d orbitals can distort a crystal far more than it really does."], "caution": "The crystal's structure or ground state is in some doubt; see the notes after the results.", "structure": {"cell": {"a": 5.561, "b": 5.581, "c": 7.877, "beta": 90.22}, "sites": [["Ca", "1a", 0, 0, 0], ["Ca", "1b", 0.499, 0.5, 0.493], ["Eu", "1a", 0.0321, 0, 0.4953], ["Eu", "1b", 0.5333, 0.5, 0.0016], ["Fe", "1a", 0.5184, 0, 0.7469], ["Fe", "1b", 0.0179, 0.5, 0.2459], ["Sb", "1a", 0.5181, 0, 0.2466], ["Sb", "1b", 0.0183, 0.5, 0.7465], ["O", "1a", 0.4215, 0, 0.999], ["O", "1a", 0.6077, 0, 0.4957], ["O", "1b", 0.1124, 0.5, 0.9854], ["O", "1b", 0.9177, 0.5, 0.5089], ["O", "2c", 0.269, 0.2536, 0.6934], ["O", "2c", 0.2786, 0.2464, 0.2987], ["O", "2c", 0.7641, 0.2411, 0.1958], ["O", "2c", 0.7746, 0.248, 0.8013]], "relaxed_in": "r²SCAN+U (U = 2.5 eV on Fe)", "starting_structure": "a calculated one from the Alexandria database"}, "values": {"band_gap_eV": 0.0, "sizes_of_the_largest_moments_within_atomic_spheres_μB": {"Eu": 6.42, "Fe": 4.05}}, "ground_state": {"method": "r²SCAN+U", "program": "dft", "energy_above_hull_meV_per_atom": 29, "band_gap_eV": 0.0, "band_gap_with_spin_orbit_eV": 0.0, "magnetic_order": "ferrimagnetic"}, "notes_on_the_results": {"notes": ["It isn't counted as a half-metal in HSE06: the minority spin has a gap of 0.65 eV, but the Fermi level lies at or beyond its lower edge.", "The remaining notes are on the crystal's structure and ground state.", "The crystal's relaxation began in space group F-43m with 10 atoms in the primitive cell, and didn't keep that symmetry.", "Its Eu has a moment of about 6 μB, which marks it as trivalent, or nearly so. The real trivalent ion has no moment in its ground state, since its orbital moment, which is left out here, cancels its spin. r²SCAN+U also puts its one empty majority-spin 4f level at or just above the Fermi level, which closes any real gap or makes it far too narrow.", "The crystal comes out as a metal with its U, which suits insulators: a U favours moments, and an order of charges or orbitals that would open a gap can be missed."]}, "run_times": {"this_property": ["HSE06 single point with band energies, 2 runs (20 atoms, 75 k-points, bands at 13 k-points, spin-polarised): 64 min to 2.2 h each on 16 vCPUs (Intel Xeon).", "PBEsol+U single point, with its SCF unconverged (20 atoms, 12 k-points, spin-polarised): 2.4 min on 4 vCPUs (Intel Xeon).", "PBEsol+U single point, 2 runs (20 atoms, 12 k-points, spin-polarised): 56 s to 6.7 min each on 4 vCPUs (Intel Xeon).", "PBEsol+U search for the lowest filling of the orbitals (20 atoms, 12 k-points, spin-polarised, light settings): 6.8 min on 4 vCPUs (Intel Xeon).", "Together these used 54 vCPU-hours."]}}